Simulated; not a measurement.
{"formula": "Bi2Pd3O8", "space_group": "C2/m", "property": "refractive index and optical absorption", "method": {"name": "r²SCAN by independent particles, moved to HSE06's gap, without excitons, local fields, phonons or spin–orbit coupling", "program": "dft", "known_error": "We have no test on magnets, and in our tests on 54 other crystals with direct gaps over 1.2 eV, it missed the refractive index measured below the gap by 3% on average."}, "notes": ["Spin–orbit coupling, which is left out, may change the gap and this spectrum.", "The onsets share the error of HSE06's gap. In our one test on a magnet of a 4d or 5d metal HSE06's gap was about 2 eV wider than the measured one, and in 44 magnetic insulators of 3d metals it missed by 0.7 eV on average.", "The remaining notes are on the crystal's structure and ground state.", "r²SCAN can choose the wrong magnetic order, or give one to a crystal that really has none."], "caution": "Some of these results are doubtful; see the notes after them.", "structure": {"cell": {"a": 11.359, "b": 6.097, "c": 5.574, "beta": 111.67}, "sites": [["Bi", "4i", 0.2842, 0, 0.843], ["Pd", "2a", 0, 0, 0], ["Pd", "4h", 0, 0.2518, 0.5], ["O", "4i", 0.0965, 0, 0.4199], ["O", "4i", 0.4051, 0, 0.5766], ["O", "8j", 0.1201, 0.2318, 0.8714]], "relaxed_in": "r²SCAN", "starting_structure": "a calculated one from the Alexandria database"}, "values": {"refractive_index_at_long_wavelengths": 2.93, "electronic_permittivity": 8.57, "refractive_index_at_589_nm": 3.51, "refractive_index_at_589_nm_by_polarisation": {"along b": 3.18, "at 10° from c": 3.26, "nearly perpendicular to the bc plane": 4.03}, "birefringence_at_long_wavelengths": 0.233, "birefringence_at_589_nm": 0.855, "abbe_number": null, "onset_of_direct_absorption_at_1_per_μm_eV": 1.56, "onset_above_band_gap_eV": 0.36, "onset_of_direct_absorption_at_10_per_μm_eV": 2.06, "direct_absorption_at_589_nm_per_μm": 13, "efficiency_of_an_ideal_solar_cell_0.5_μm_thick_by_direct_absorption_percent": 21.9}, "ground_state": {"method": "r²SCAN", "program": "dft", "energy_above_hull_meV_per_atom": 110, "magnetic_order": "antiferromagnetic"}, "notes_on_the_results": {"notes": ["Every transition is moved up by 0.98 eV, which makes the least direct gap 1.55 eV, as in HSE06. The band gap in HSE06 is 1.19 eV, and without phonons nothing is absorbed between the two.", "The transition across r²SCAN's least direct gap is weak: its Kane energy 2|p|²/m is 0.06 eV, as a mean over polarisations. No transition at that point up to 3.0 eV higher has a mean Kane energy of 1 eV.", "Some polarisation reaches 1 per μm at 1.55 eV, and at 1.76 eV all of them do, a spread of 0.21 eV. The first polarisation lies perpendicular to the ab plane and the last perpendicular to the bc plane, 70° apart.", "Up to 9 eV, the mean ε₂, smoothed by 0.1 eV, has peaks of 7.2 at 2.9 eV and 9.5 at 5.5 eV.", "Light of 589 nm lies above the direct gap, so the index there is the real part of a complex one, which we haven't tested and which can change fast with the wavelength. The mean index doesn't rise from 656 nm to 486, where it is 3.40 and 3.31, so it has no Abbe number.", "Sunlight (AM1.5G) offers 40.3 mA/cm² above the band gap of 1.19 eV, of which a film 500 nm thick on a mirror, with no reflection at its front, absorbs 26.8 by direct transitions. With only the radiative loss of a perfect absorber with that gap, a film's efficiency would be 21.9%. With so indirect a gap a real film also absorbs with a phonon's help, as silicon does, and could be far more efficient. That is as uncertain as the absorption near the edge.", "The shift exceeds the gap that it corrects, so the strength of the absorption near the edge is uncertain. Where that absorption is strong, the index is uncertain too, even at long wavelengths. In a magnet one shift for all transitions is crude, and those within an ion's own shell, which colour many such crystals, are missing. With Bi, spin–orbit coupling could lower the edge by anything from almost nothing to about 1.2 eV, and no value from this spectrum is corrected for that. If p, d or f levels of Bi form a band edge, spin–orbit coupling mixes them, which can brighten a weak or forbidden transition, though not one that parity forbids, and can shrink the spread between polarisations.", "HSE06 can hold up moments and open a false gap in a compound of a 4d or 5d metal that is really a metal, as many ruthenates and molybdates are.", "The remaining notes are on the crystal's structure and ground state.", "The ground state's band edges weren't searched for again with spin–orbit coupling, so its gap with that may be too wide.", "Without a U, the gap in r²SCAN of a compound with moments on an open d shell can be several times too narrow."]}, "run_times": {"this_property": ["HSE06 single point with band energies (26 atoms, 24 k-points, bands at 6 k-points, spin-polarised): 61 s on 16 vCPUs (AMD EPYC).", "r²SCAN single point with independent-particle optics (26 atoms, 108 k-points, 240 bands, k·p interpolation between the k-points, spin-polarised): 2.3 min on 16 vCPUs (AMD EPYC).", "r²SCAN single point with independent-particle optics (26 atoms, 108 k-points, 1 k-point for the optics, 64 empty bands, spin-polarised): 75 s on 16 vCPUs (AMD EPYC).", "Together these used 73 vCPU-minutes."]}}